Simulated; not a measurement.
{"formula": "SrSnF4", "space_group": "P4/nmm", "property": "refractive index and optical absorption", "method": {"name": "r²SCAN+rVV10 by independent particles, moved to HSE06's gap, without excitons, local fields, phonons or spin–orbit coupling", "program": "dft", "known_error": "In our tests on 54 crystals with direct gaps over 1.2 eV, it missed the refractive index measured below the gap by 3% on average, while Abbe numbers were about a quarter too high, and absorption near the edge was often only half the measured."}, "notes": ["Local fields would lower the index and the absorption most for light polarised perpendicular to its layers. In our tests on four layered semiconductors, that index less the one within the layers was 0.2 to 0.6 too high, so a large birefringence may be half the real one, and a small one many times too small or of the wrong sign.", "The onsets rest on HSE06's gap, which is too narrow in such halides, and leave out excitons, which lower a real edge and so take back part of that error. In our tests on five, that gap lay from 1.5 eV under the measured edge of absorption to 0.3 above it.", "The remaining notes are on the crystal's structure and ground state.", "The gap of a halide in r²SCAN+rVV10 is typically 25 to 35% too narrow, by our tests."], "caution": "The crystal's structure or ground state is in some doubt; see the notes after the results.", "values": {"refractive_index_at_long_wavelengths": 1.76, "electronic_permittivity": 3.11, "refractive_index_at_589_nm": 1.81, "refractive_index_at_589_nm_by_polarisation": {"across c": 1.85, "along c": 1.74}, "birefringence_at_long_wavelengths": 0.088, "birefringence_at_589_nm": 0.113, "abbe_number": 21, "onset_of_direct_absorption_at_1_per_μm_eV": 4.54, "onset_above_band_gap_eV": 0.25, "onset_of_direct_absorption_at_10_per_μm_eV": 4.55, "direct_absorption_at_589_nm_per_μm": 0, "efficiency_of_an_ideal_solar_cell_0.5_μm_thick_by_direct_absorption_percent": 0.0}, "structure": {"origin_choice": 2, "cell": {"a": 4.232, "c": 10.268}, "sites": [["Sr", "2c", 0.25, 0.25, 0.1224], ["Sn", "2c", 0.25, 0.25, 0.628], ["F", "2a", 0.75, 0.25, 0], ["F", "2c", 0.25, 0.25, 0.8291], ["F", "4f", 0.75, 0.25, 0.303]], "relaxed_in": "r²SCAN+rVV10", "starting_structure": "a calculated one from the Materials Cloud three-dimensional crystals database, as copied in the data set Massive Atomic Diversity"}, "ground_state": {"method": "r²SCAN+rVV10", "program": "dft", "energy_above_hull_meV_per_atom": 15, "magnetic_order": "none"}, "notes_on_the_results": {"notes": ["Every transition is moved up by 0.58 eV, which makes the least direct gap 4.54 eV, as in HSE06. The band gap in HSE06 is 4.29 eV, and without phonons nothing is absorbed between the two.", "The transition across r²SCAN+rVV10's least direct gap, at M, is allowed: its Kane energy 2|p|²/m is 4.2 eV, as a mean over polarisations (6.2 across c and 0.00 along c). Several states lie at each end, and the Kane energy is summed over those at one end.", "Some polarisation reaches 1 per μm at 4.54 eV, and at 5.12 eV all of them do, a spread of 0.58 eV. By axis, it is first reached at 4.54 eV across c and 5.12 eV along c.", "Up to 12 eV, the mean ε₂, smoothed, has peaks of 5.4 at 5.1 eV, 3.4 at 6.6 eV, 1.6 at 7.4 eV and 1.5 at 9.0 eV.", "The remaining notes are on the crystal's structure and ground state.", "Learned potentials relaxed some other structures of this formula and put them higher, and DFT didn't calculate them, so one may still be lower."]}, "run_times": {"this_property": ["HSE06 single point with band energies (12 atoms, 36 k-points, bands at 1 k-point): 13 s on 16 vCPUs (AMD EPYC).", "r²SCAN+rVV10 single point with independent-particle optics, 2 runs (12 atoms, 100 k-points): 11 s (1 k-point for the optics, 33 empty bands) and 79 s (49 empty bands) on 4 vCPUs (AMD EPYC).", "Together these used 9.5 vCPU-minutes."]}}